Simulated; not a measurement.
{"formula": "Li4MnPu3Se8", "space_group": "R-3m", "property": "band gap", "method": {"name": "HSE06, without phonons or spin–orbit coupling", "program": "dft"}, "notes": ["HSE06 exaggerates a metal's splitting of the spins, and can make a half-metal of one that really has no such gap, or no moments.", "The calculation keeps the crystal's symmetry, so it could miss a gap that needs orbitals or charges to order, or atoms to pair.", "The remaining notes are on the crystal's structure and ground state.", "A partly filled 5f shell has several states in r²SCAN, and a calculation can end in one that is up to 0.1 eV per atom above the lowest, with another gap and another ranking of the magnetic orders.", "Without a U, r²SCAN can turn an insulating sulfide or selenide with moments into a metal, as r²SCAN did GaV₄S₈ in our tests, though most such metals had no gap in HSE06 either.", "r²SCAN can give a metal moments that are too large, or that the real one lacks, and can choose the wrong order."], "caution": "Some of these results are doubtful; see the notes after them.", "structure": {"cell": {"a": 8.146, "c": 19.332}, "sites": [["Li", "3a", 0, 0, 0], ["Li", "9e", 0.5, 0, 0], ["Mn", "3b", 0, 0, 0.5], ["Pu", "9d", 0.5, 0, 0.5], ["Se", "6c", 0, 0, 0.2534], ["Se", "18h", 0.161, 0.839, 0.5823]], "relaxed_in": "r²SCAN", "starting_structure": "a calculated one from the Alexandria database"}, "values": {"band_gap_eV": 0.0, "gap_of_one_spin_eV": 3.1}, "ground_state": {"method": "r²SCAN", "program": "dft", "energy_above_hull_meV_per_atom": 7, "band_gap_eV": 0.0, "band_gap_with_spin_orbit_eV": 0.0, "magnetic_order": "ferromagnetic", "kind_of_order_is_decided_in_this_method": false}, "notes_on_the_results": {"notes": ["It is a half-metal in HSE06: the minority spin has a gap of 3.10 eV, with the Fermi level about 0.7 eV above the gap's lower edge.", "In r²SCAN it is a half-metal too.", "The remaining notes are on the crystal's structure and ground state.", "The ground state's moments on plutonium are the spins alone, without the orbital moments that spin–orbit coupling brings. The real moments on plutonium, and their order, may be quite different, or they may vanish.", "The magnetic order is undecided, since the lowest states are too close to rank with confidence.", "The ground state's Fermi level lies less than 0.1 eV below a gap of about 0.3 eV, with 1 hole between them for every 16 atoms. r²SCAN puts the filled 5f levels of plutonium too high and the empty ones too low, which can close a gap, and then makes its magnetic order unreliable.", "Spin–orbit coupling takes the ground state's density of states at the Fermi level from 0.53 to 0.31 per eV per atom. So large a change may come from a sharp peak, and is then unreliable."], "on_the_method": {"known_error": "In our tests HSE06 and r²SCAN disagreed on which magnets are half-metals, as on Co₂MnSi and Co₂FeSi, and we have no test of one spin's gap against measurement."}}, "run_times": {"this_property": ["HSE06 single point with band energies (16 atoms, 50 k-points, bands at 7 k-points, spin-polarised): 25 min on 16 vCPUs (Intel Xeon).", "HSE06 single point with band energies (16 atoms, 50 k-points, bands at 7 k-points, spin-polarised): 7.4 min on 32 vCPUs (Intel Xeon).", "PBEsol+U single point, 3 runs (16 atoms, 9 k-points, spin-polarised): 16 to 36 s each on 4 vCPUs (Intel Xeon), summing to 75 s.", "PBEsol+U search for the lowest filling of the orbitals (16 atoms, 9 k-points, spin-polarised, light settings): 71 s on 4 vCPUs (Intel Xeon).", "Together these used 11 vCPU-hours."]}}